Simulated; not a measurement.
{"guest": "Br", "face": "CoSi₂(110)", "about": "Br in place of Si, from the face inwards. That bears on whether it gathers at the face of a growing film of CoSi2, or is buried in it. The face was cut from the crystal with a = 5.35 Å, with Co and Si outermost.", "method": "Plane-wave PAW DFT in VASP 6.6.1, with its usual datasets at 450 eV. rev-vdW-DF2 made the structures, from the proposals of the learned potential PET-MAD. RPBE, BEEF-vdW and r²SCAN+rVV10 are single points on those, with all lengths scaled to each one's own lattice. The face is an ideal one, in a small cell with no other defect, and energies are electronic unless they say otherwise. The slab is Co24Si48, 9.5 Å thick with its lowest 24 atoms held, in a cell of 0.81 nm² by 23 Å. Its k-mesh is 2×2 shifted for structures and 4×4 shifted for energies, which are extrapolated from a Gaussian smearing of 0.2 eV, and have a dipole correction. The slab's runs have no spin, and each state was tested for a magnet from one start in rev-vdW-DF2. Against rev-vdW-DF2's, lengths are +0.7% in RPBE, +0.2% in BEEF-vdW, -0.7% in r²SCAN+rVV10. The guest is counted from HBr less ½ H2, in the gas, and the atom that it replaces from solid Si, which needn't be in equilibrium with this compound.", "search": "One Si atom was replaced in each of 3 of its planes. At each site, PET-MAD relaxed 32 starts up to 1.5 Å off the site, and DFT the lowest one or two that stayed within 2.4 Å of it and left the other atoms on theirs. Any structure in which whole planes of the film had slid was set aside, even if lower, since these values are for the unfaulted film. The guest may be lower between the atoms, on top of the face, or where a neighbour has filled the site, none of which is sought here, and nor is any barrier.", "known_errors": ["Our check against measurements, mostly quoted ones, had only lone atoms in pure metals, with no halogen and only two on a lattice site. It added the interstitials' zero-point energies. For the deepest H's energy against the enthalpy of solution in the bulk, in 14 cases (H), rev-vdW-DF2 was off by a mean 0.11 eV (24% of their mean size), and by 21% in the changes between them, which met our mark. The first figure is 42% in RPBE, 52% in BEEF-vdW and 23% in r²SCAN+rVV10. For the face's state against the deepest, beside the enthalpy of segregation, in 15 cases (C, S, Si and H), rev-vdW-DF2 was off by a mean 0.29 eV (23% of their mean size), and by 56% in the changes between them, which missed our mark. The first figure is 25% in RPBE, 25% in BEEF-vdW and 30% in r²SCAN+rVV10. Those on a lattice site were off by 0.70 eV (50%) and 0.75 eV (79%), against measurements that we had marked beforehand as weak.", "In random samples, the differences between a case's states and tops moved by a mean 0.01 eV (1% of their mean size) and at most 0.10 eV, in 174 cases, with two more k-points each way in rev-vdW-DF2. Lone atoms' formation energies then moved by a mean 0.01 eV (1% of their mean size) and at most 0.14 eV, in 171 cases. The Bader charges' grid wasn't tested.", "Our DFT code, a second code with its own datasets, differed on the energies between states and tops by a mean 0.02 eV (1% of their mean size) and at most 0.14 eV, in 122 cases, and in r²SCAN+rVV10 by a mean 0.02 eV (1% of their mean size) and at most 0.15 eV, in 122 cases. It didn't repeat the formation energies.", "On lattice sites, a larger slab moved those differences in rev-vdW-DF2 by a mean 0.11 eV (13% of their mean size) and at most 0.53 eV, in 18 cases, and the formation energies by a mean 0.09 eV (5% of their mean size) and at most 0.59 eV, in 20 cases.", "Between the atoms, a larger slab moved those differences in rev-vdW-DF2 by a mean 0.08 eV (4% of their mean size) and at most 0.37 eV, in 9 cases, and the formation energies by a mean 0.05 eV (4% of their mean size) and at most 0.20 eV, in 9 cases.", "With three times the starts, on the same potential, 1 of 119 states and 1 of 15 tops were new or over 0.05 eV lower."], "sites": [{"site_under_the_outermost_atoms_Å": 0.0, "the_guest_lies": "beside or over the vacancy, rather than in it", "formation_energy_eV": {"rev-vdW-DF2": -0.11, "RPBE": 0.32, "BEEF-vdW": -0.06, "r²SCAN+rVV10": 0.0, "range": "0.43 eV, 351% of their mean size", "signs": "differ"}, "energy_over_that_at_3.8_Å_eV": {"rev-vdW-DF2": -3.23, "RPBE": -3.43, "BEEF-vdW": -3.51, "r²SCAN+rVV10": -3.7, "range": "0.47 eV, 14% of their mean size", "signs": "agree"}, "in_rev-vdW-DF2": {"move_off_the_site_Å": 1.33, "height_over_the_clean_face's_outermost_atoms_Å": 1.29, "nearest_neighbours_Å": {"Co": [2.5, 2.5], "Si": [3.02]}, "bader_charge_e": -0.41, "largest_move_of_a_film_atom_Å": 0.17, "it_and_its_neighbours_Å": "Br 0.00 0.00 1.29; Co -0.78 2.01 0.02; Co 2.16 -0.06 0.02; Si 1.57 2.22 -0.03"}}, {"site_under_the_outermost_atoms_Å": 1.9, "the_guest_lies": "in the site", "formation_energy_eV": {"rev-vdW-DF2": 3.25, "RPBE": 3.95, "BEEF-vdW": 3.6, "r²SCAN+rVV10": 3.8, "range": "0.70 eV, 19% of their mean size", "signs": "agree"}, "energy_over_that_at_3.8_Å_eV": {"rev-vdW-DF2": 0.13, "RPBE": 0.2, "BEEF-vdW": 0.14, "r²SCAN+rVV10": 0.1, "range": "0.10 eV, 70% of their mean size", "signs": "agree"}, "in_rev-vdW-DF2": {"move_off_the_site_Å": 0.19, "height_over_the_clean_face's_outermost_atoms_Å": -1.7, "nearest_neighbours_Å": {"Co": [2.3, 2.36, 2.36, 2.42], "Si": [2.76]}, "bader_charge_e": -0.29, "largest_move_of_a_film_atom_Å": 0.39, "it_and_its_neighbours_Å": "Br 0.00 0.00 -1.70; Co -0.81 -1.14 0.12; Co -0.74 2.23 -1.92; Co 2.35 0.04 -1.92; Co -0.73 -1.03 -3.77; Si -1.59 -2.25 -1.81"}}, {"site_under_the_outermost_atoms_Å": 3.8, "the_guest_lies": "in the site", "formation_energy_eV": {"rev-vdW-DF2": 3.12, "RPBE": 3.75, "BEEF-vdW": 3.46, "r²SCAN+rVV10": 3.7, "range": "0.63 eV, 18% of their mean size", "signs": "agree"}, "in_rev-vdW-DF2": {"move_off_the_site_Å": 0.12, "height_over_the_clean_face's_outermost_atoms_Å": -3.73, "nearest_neighbours_Å": {"Co": [2.37, 2.38, 2.38, 2.38], "Si": [2.75, 2.83, 2.83, 2.86, 2.86, 2.87]}, "bader_charge_e": -0.3, "largest_move_of_a_film_atom_Å": 0.22, "it_and_its_neighbours_Å": "Br 0.00 0.00 -3.73; Co -0.74 -1.05 -5.71; Co -0.74 2.27 -3.73; Co 2.38 0.06 -3.73; Co -0.78 -1.10 -1.76; Si -1.59 -2.24 -3.74; Si -1.56 1.21 -5.76; Si 1.66 -1.07 -5.76; Si 1.68 -1.07 -1.67; Si -1.57 1.23 -1.67; Si 1.65 2.34 -3.78"}}], "doubts": ["Some of these results are doubtful; see the notes after them."], "notes_on_the_results": {"doubts": ["The state at 1.9 Å isn't the lowest that was found. A structure with the guest over 2.4 Å from the site lies 2.21 eV lower, in rev-vdW-DF2 on the structures' mesh, and such structures weren't sought for themselves."]}, "run_times": ["rev-vdW-DF2 single points on a crystal at several volumes in VASP, 2 runs (2 to 3 atoms): 390 to 395 s each on 16 vCPUs (AMD EPYC).", "RPBE single points on a crystal at several volumes in VASP, 2 runs (2 to 3 atoms): 23 to 37 s each on 16 vCPUs (AMD EPYC).", "BEEF-vdW single points on a crystal at several volumes in VASP, 2 runs (2 to 3 atoms): 395 to 445 s each on 16 vCPUs (AMD EPYC).", "r²SCAN+rVV10 single points on a crystal at several volumes in VASP, 2 runs (2 to 3 atoms): 148 to 367 s each on 16 vCPUs (AMD EPYC).", "a search with the learned potential PET-MAD, 4 runs (72 atoms): 59 to 124 s each on 16 vCPUs (AMD EPYC, Intel Xeon).", "rev-vdW-DF2 relaxation of a slab in VASP, with the learned potential PET-MAD choosing the steps, 7 runs (72 atoms): 271 to 641 s each on 16 vCPUs (AMD EPYC, Intel Xeon).", "rev-vdW-DF2 single point on a slab in VASP, with Bader's charges by critic2, 4 runs (72 atoms): 599 to 695 s each on 16 vCPUs (AMD EPYC, Intel Xeon).", "RPBE, BEEF-vdW and r²SCAN+rVV10 single points on a slab in VASP, 4 runs (72 atoms): 1,937 to 3,346 s each on 16 vCPUs (AMD EPYC).", "rev-vdW-DF2 test for spin in VASP, 4 runs (72 atoms): 793 to 1,066 s each on 16 vCPUs (AMD EPYC).", "rev-vdW-DF2 relaxation of a molecule, and its single points in four functionals, in VASP, 2 runs (2 atoms): 132 to 145 s each on 16 vCPUs (AMD EPYC)."]}